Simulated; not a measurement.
{"material": "HfO2 with Si on 3.12% of the cation sites and Sn on 3.12% of the cation sites, stress-free", "series": ["Fluorite oxides with 1 Si on cation sites and 1 Sn on cation sites, in a cell of 32 formula units, stress-free: the host changes", "HfO2 with 1 Si on cation sites and 1 X on cation sites, in a cell of 32 formula units, stress-free: the element X changes", "HfO2 with n Si on cation sites and n Sn on cation sites, in a cell of 32 formula units, stress-free: the number n changes"], "method": "Plane-wave PAW DFT in our DFT code, with static nuclei, in a neutral periodic cell of 32 formula units, Hf30SiSnO64. Structures were searched with the learned potential PET-MAD, which also proposed the steps, and relaxed on r²SCAN+rVV10's forces at the k-point (¼, ¼, ¼). Values in r²SCAN, PBEsol and LDA are each relaxed again in that functional, on its own lattice, and HSE06's are single points on the r²SCAN+rVV10 structures. Energies, gaps and charges are taken on four k-points that include Γ, after a search for lower electronic states, which also tries spin in the main method, and in the others if the gap is narrow. A gap is between the last filled and the first empty level there, a defect's included. The smooth cutoff is centred at 570 eV, or 510 eV in HSE06. The cell's edges are free and its angles held. The polar phase's long axis is a, its polar and spacer layers alternate along b, and its polar axis is c. Space groups are those of the pure oxides. The starting state was tested for a plateau by relaxing its atoms further, towards 0.001 eV/Å, and then its cell if they moved, and any fall of over 0.5 meV per formula unit was kept. The reversed states and any minimum on a route weren't tested so. The cations are in one fixed quasi-random arrangement. Coordinations are Hoppe's effective ones, with their weighted bond lengths. The dopants' and vacancies' sites aren't searched again in the reversed state, so it can differ in energy. Uniform reversal is a climbing elastic band on which the rows of anions along c are held in step, as is the ions' net shift along a and b. The atoms are otherwise free. A barrier is its top over the starting state. That top wasn't tested for a second unstable direction, so a lower way may lie beside it. The polarisation is half the charge that a reversal moves along c, by Berry phases. Those phases, and the images' and the reversed state's energies, are at (¼, ¼, ¼). The steepest slope is the field along c at which the band's own path would run downhill throughout. Nothing is relaxed in a field, so it only estimates the intrinsic coercive field. Real films switch by nuclei and moving walls, at lower fields. The free path holds no atoms, and its barrier depends on the cell's size. It was searched with PET-MAD, on which its way between the saddles rests. The other methods have only the saddle that is highest in the main one.", "known_errors": ["The checks against measurements give mean differences, for r²SCAN+rVV10 unless another method is named. Our marks were set beforehand. A value's is in brackets, and changes between compositions or stresses have to be within 50% of their size, with 80% going the right way.", "The polarisation by the tetragonal route, against spontaneous ones inferred from Y-doped HfO2 films: 12% off on 3 values (mark 20%). This met our marks.", "That polarisation, against √3 times the remanent one of (111) HfO2 films with Ce, Y or Zr: 2.1 times as large on 5 values (mark 20%); the changes are 46% off; 2 of 2 go the right way. This missed our marks. A remanent value counts only the part of a film that is polar and switches.", "The steepest slope of a uniform reversal's energy against its polarisation, on the route where it's least, against the coercive fields along c of (111) HfO2 films with Ce, Y or Zr: 7.7 times as large on 5 values (mark 50%). This missed our marks. Films switch by nuclei and moving walls.", "Barriers have no measured values. Other dopants weren't checked, nor the effects of vacancies or strain.", "VASP's r²SCAN+rVV10 differs by 4% on 22 barriers (of 74 meV per formula unit on average).", "In undoped crystals, on 24 barriers (of 106 meV per formula unit on average), the differences from the RPA are 5% for r²SCAN+rVV10, 7% for r²SCAN, 5% for PBEsol, 9% for LDA and 12% for HSE06.", "The free path is searched twice, the second time harder, and the lower sound one is kept. ", "Our DFT code warns that the Berry phases' mesh is coarse, but 2×2×4 k-points changed 15 polarisations by 0.3% at most.", "Another quasi-random arrangement of the dopants changed 48 uniform barriers by 11% on average, and 37 meV per formula unit at most."], "starting_state": {"r²SCAN+rVV10": {"a_b_c_A": [5.251, 5.001, 5.032], "volume_per_cation_site_A3": 33.04, "by_element": {"Si": {"coordination": 5.3, "bond_A": 1.813, "bader_charge_e": 3.29}, "Hf": {"coordination": 6.6, "bond_A": 2.124, "bader_charge_e": 2.73}, "Sn": {"coordination": 6.3, "bond_A": 2.097, "bader_charge_e": 2.6}, "O": {"coordination": 3.3, "bond_A": 2.105, "bader_charge_e": -1.37}}, "mean_anion_shifts_from_fluorite_A": {"tetragonal_along_a": 0.376, "polar_along_c": 0.254, "antipolar_along_c": 0.279}}, "gap_eV": {"r²SCAN+rVV10": 4.48, "HSE06": 5.6}}, "uniform_reversal": {"by the tetragonal structure": {"motion": "The threefold oxygens go back through their fluorite sites, and the same layers end polar.", "barrier_meV_per_formula_unit": {"r²SCAN+rVV10": 46.5, "r²SCAN": 42.5, "PBEsol": 48.0, "LDA": 52.9, "HSE06": 40.0}, "polarisation_uC_per_cm2": {"r²SCAN+rVV10": 48.9, "r²SCAN": 46.4, "PBEsol": 49.5, "LDA": 52.3}, "steepest_slope_as_a_field_there_and_back_MV_per_cm": {"r²SCAN+rVV10": [13.9, 14.9], "r²SCAN": [11.9, 13.1], "PBEsol": [14.8, 15.3], "LDA": [16.5, 17.3]}, "reversed_state's_energy_meV_per_formula_unit": {"r²SCAN+rVV10": 3.2, "r²SCAN": 5.5, "PBEsol": 4.8, "LDA": 3.8}, "r²SCAN+rVV10": {"tetragonal_minimum": "a distorted one, in which only 50% of the Hf and Zr that could have eight bonds keep them", "anions'_mean_travel_against_the_cations_A": 0.523, "effective_charge_of_an_anion_over_that_travel_e": -1.93, "images": {"charge_switched_uC_per_cm2": [0.0, 6.9, 14.7, 25.0, 31.1, 38.8, 45.5, 55.6, 65.0, 71.8, 84.1, 93.2, 97.9], "energy_meV_per_formula_unit": [0.0, 10.1, 31.1, 41.4, 37.7, 25.3, 16.8, 27.1, 41.6, 46.8, 33.3, 10.2, 3.2], "largest_force_left_eV_per_A": 0.04}}, "top": {"r²SCAN+rVV10": {"a_b_c_A": [5.241, 5.044, 5.044], "volume_per_cation_site_A3": 33.34, "by_element": {"Si": {"coordination": 4.0, "bond_A": 1.684, "bader_charge_e": 3.3}, "Hf": {"coordination": 6.2, "bond_A": 2.111, "bader_charge_e": 2.73}, "Sn": {"coordination": 5.7, "bond_A": 2.084, "bader_charge_e": 2.59}, "O": {"coordination": 3.0, "bond_A": 2.084, "bader_charge_e": -1.37}}, "mean_anion_shifts_from_fluorite_A": {"tetragonal_along_a": 0.345, "polar_along_c": -0.125, "antipolar_along_c": -0.102}}, "gap_eV": {"r²SCAN+rVV10": 4.55, "HSE06": 5.67}}}, "with the layers changing roles": {"motion": "The spacer layers turn polar as the polar ones turn into spacers. Halfway is the Pbcn structure, or the tetragonal one where the antipolar shift vanishes.", "barrier_meV_per_formula_unit": {"r²SCAN+rVV10": 52.5, "PBEsol": 53.1, "LDA": 91.0, "HSE06": 15.9}, "HSE06_along_the_band": {"about": "The r²SCAN+rVV10 top is image 3, where the start is 0. HSE06 was run on each inner image whose r²SCAN+rVV10 energy over the start is positive and exceeds 80% of HSE06's at that top, and its highest counts as its top. Its own path wasn't relaxed.", "energy_by_image_meV_per_formula_unit": {"2": 15.9, "3": 15.5, "4": 4.7, "5": -14.7, "6": -26.0, "7": -14.7, "8": 3.5, "9": 14.1, "10": 15.8, "11": 3.3}}, "another_way": "In r²SCAN+rVV10 this band keeps an antipolar shift halfway, as the Pbcn structure does. A second band to the same state, begun by the tetragonal structure, has a barrier of 49.6 meV per formula unit. So this route's other values aren't for the lowest way to that state.", "polarisation_uC_per_cm2": {"r²SCAN+rVV10": 47.6, "r²SCAN": 44.5, "PBEsol": 48.1, "LDA": 51.3}, "steepest_slope_as_a_field_there_and_back_MV_per_cm": {"r²SCAN+rVV10": [11.8, 10.8], "r²SCAN": [13.7, 13.5], "PBEsol": [11.5, 10.5], "LDA": [16.8, 15.6]}, "reversed_state's_energy_meV_per_formula_unit": {"r²SCAN+rVV10": 1.5, "r²SCAN": 1.7, "PBEsol": 1.6, "LDA": 1.5}, "antipolar_shift_near_halfway_A": {"r²SCAN+rVV10": 0.39, "r²SCAN": 0.39, "PBEsol": 0.39, "LDA": 0.38}, "r²SCAN+rVV10": {"anions'_mean_travel_against_the_cations_A": 0.51, "effective_charge_of_an_anion_over_that_travel_e": -1.92, "images": {"charge_switched_uC_per_cm2": [0.0, 9.6, 20.5, 32.4, 37.4, 43.1, 47.4, 51.4, 56.7, 61.7, 73.9, 85.4, 95.1], "energy_meV_per_formula_unit": [0.0, 11.4, 37.4, 52.7, 49.6, 39.4, 34.3, 39.4, 48.8, 52.1, 37.7, 12.7, 1.5], "largest_force_left_eV_per_A": 0.03}}, "top": {"r²SCAN+rVV10": {"a_b_c_A": [5.49, 4.965, 5.099], "volume_per_cation_site_A3": 34.74, "by_element": {"Si": {"coordination": 5.7, "bond_A": 1.823, "bader_charge_e": 3.31}, "Hf": {"coordination": 5.8, "bond_A": 2.085, "bader_charge_e": 2.74}, "Sn": {"coordination": 5.9, "bond_A": 2.055, "bader_charge_e": 2.62}, "O": {"coordination": 2.9, "bond_A": 2.069, "bader_charge_e": -1.38}}, "mean_anion_shifts_from_fluorite_A": {"tetragonal_along_a": 0.486, "polar_along_c": 0.089, "antipolar_along_c": 0.317}}, "gap_eV": {"r²SCAN+rVV10": 5.02, "HSE06": 6.16}}}, "across the cation planes": {"motion": "The threefold oxygens go on through a plane of cations, by the Pbcm structure. That moves charge the opposite way to the other two routes.", "barrier_meV_per_formula_unit": {"r²SCAN+rVV10": 179.9, "r²SCAN": 192.9, "PBEsol": 176.0, "LDA": 168.8, "HSE06": 209.0}, "polarisation_uC_per_cm2": {"r²SCAN+rVV10": 74.4, "r²SCAN": 76.6, "PBEsol": 74.0, "LDA": 73.0}, "steepest_slope_as_a_field_there_and_back_MV_per_cm": {"r²SCAN+rVV10": [20.1, 20.0], "r²SCAN": [20.7, 21.0], "PBEsol": [20.4, 20.1], "LDA": [21.0, 20.6]}, "reversed_state's_energy_meV_per_formula_unit": {"r²SCAN+rVV10": 1.6, "r²SCAN": 1.8, "PBEsol": 1.7, "LDA": 1.6}, "r²SCAN+rVV10": {"anions'_mean_travel_against_the_cations_A": 0.748, "effective_charge_of_an_anion_over_that_travel_e": -2.05, "images": {"charge_switched_uC_per_cm2": [0.0, 8.2, 20.7, 35.9, 54.5, 75.2, 95.1, 113.2, 128.0, 140.6, 148.9], "energy_meV_per_formula_unit": [0.0, 9.9, 52.6, 108.5, 157.7, 179.9, 158.9, 110.2, 54.4, 11.8, 1.6], "largest_force_left_eV_per_A": 0.04}}, "top": {"r²SCAN+rVV10": {"a_b_c_A": [5.259, 4.948, 4.967], "volume_per_cation_site_A3": 32.31, "by_element": {"Si": {"coordination": 3.9, "bond_A": 1.687, "bader_charge_e": 3.26}, "Hf": {"coordination": 6.2, "bond_A": 2.115, "bader_charge_e": 2.72}, "Sn": {"coordination": 5.9, "bond_A": 2.082, "bader_charge_e": 2.58}, "O": {"coordination": 3.0, "bond_A": 2.077, "bader_charge_e": -1.37}}, "mean_anion_shifts_from_fluorite_A": {"tetragonal_along_a": 0.369, "polar_along_c": 0.624, "antipolar_along_c": 0.623}}, "gap_eV": {"r²SCAN+rVV10": 4.32, "HSE06": 5.36}}}}, "easiest_uniform_route": {"r²SCAN+rVV10": "by the tetragonal structure", "PBEsol": "by the tetragonal structure", "HSE06": "with the layers changing roles", "note": "r²SCAN+rVV10 counts the second band with the layers changing roles. The other methods have only the first bands."}, "lowest_free_path_found": {"search": "PET-MAD relaxed 14 paths, towards 3 reversed states. The one that was kept, by its r²SCAN+rVV10 top, began as the route by the tetragonal structure, taken as a moving front. It has 2 high summits in PET-MAD, of which r²SCAN+rVV10 refined 1. No path began from the second, lower band with the layers changing roles, which might have led to a lower one.", "barrier_meV_per_formula_unit": {"r²SCAN+rVV10": 35.4, "PBEsol": 36.9, "LDA": 37.8}, "r²SCAN+rVV10": {"barrier_eV_per_cell": 1.13, "barrier_over_the_lowest_uniform_one": 0.76, "rows_of_oxygen_at_the_top": {"under a fifth of the way": 0, "on their way": 8, "over four fifths of the way": 0}}, "top": {"r²SCAN+rVV10": {"a_b_c_A": [5.221, 5.041, 5.045], "volume_per_cation_site_A3": 33.19, "by_element": {"Si": {"coordination": 4.0, "bond_A": 1.674, "bader_charge_e": 3.31}, "Hf": {"coordination": 6.3, "bond_A": 2.117, "bader_charge_e": 2.74}, "Sn": {"coordination": 5.7, "bond_A": 2.088, "bader_charge_e": 2.59}, "O": {"coordination": 3.0, "bond_A": 2.088, "bader_charge_e": -1.38}}, "mean_anion_shifts_from_fluorite_A": {"tetragonal_along_a": 0.327, "polar_along_c": -0.103, "antipolar_along_c": -0.084}}, "gap_eV": {"r²SCAN+rVV10": 4.55, "HSE06": 5.66}}}, "changes": {"from": "HfO2, stress-free", "the barrier to uniform reversal by the tetragonal structure, in meV per formula unit": {"r²SCAN+rVV10": -39.1, "r²SCAN": -42.1, "LDA": -26.0, "HSE06": -40.2, "methods_agree_on_the_sign": "yes"}, "the barrier to uniform reversal with the layers changing roles, in meV per formula unit": {"r²SCAN+rVV10": -40.3, "PBEsol": -37.2, "LDA": -43.6, "HSE06": -36.1, "methods_agree_on_the_sign": "yes"}, "the barrier to uniform reversal across the cation planes, in meV per formula unit": {"r²SCAN+rVV10": 12.2, "r²SCAN": 10.9, "PBEsol": 5.5, "LDA": 2.6, "HSE06": 8.9, "methods_agree_on_the_sign": "yes"}, "the barrier on the lowest free path found, in meV per formula unit": {"methods_agree_on_the_sign": "yes", "note": "The two paths lead to different reversed states, by different routes, which the methods can rank differently."}, "the polarisation that reverses by the tetragonal structure, in μC/cm²": {"r²SCAN+rVV10": -5.0, "r²SCAN": -5.8, "PBEsol": -4.9, "LDA": -4.6, "methods_agree_on_the_sign": "yes"}, "the polarisation that reverses across the cation planes, in μC/cm²": {"r²SCAN+rVV10": 6.2, "r²SCAN": 7.3, "PBEsol": 6.3, "LDA": 5.6, "methods_agree_on_the_sign": "yes"}}, "r²SCAN+rVV10_structure_at_the_top_by_the_tetragonal_structure": {"cell_A": [[10.482, 0.0, 0.0], [0.0, 10.088, 0.0], [0.0, 0.0, 10.088]], "fractional_positions": {"Si": "0.9996 0.9989 0.0255", "Hf": "0.9888 0.0008 0.5307; 0.0036 0.2406 0.2718; 0.0052 0.2388 0.7905; 0.0003 0.5049 0.0223; 0.9924 0.5056 0.5292; 0.0009 0.7582 0.2632; 0.0043 0.7601 0.7849; 0.2632 0.0045 0.2788; 0.2671 0.9967 0.7732; 0.2446 0.2485 0.0359; 0.2320 0.2429 0.5330; 0.2479 0.4968 0.7729; 0.2554 0.7509 0.0165; 0.2397 0.7436 0.5183; 0.4921 0.0092 0.0236; 0.4935 0.0059 0.5210; 0.5074 0.2517 0.2806; 0.5007 0.2553 0.7692; 0.4903 0.5039 0.0227; 0.4907 0.5002 0.5200; 0.5123 0.7418 0.2756; 0.5091 0.7411 0.7685; 0.7597 0.9962 0.2688; 0.7538 0.0149 0.7753; 0.7333 0.2543 0.0173; 0.7477 0.2514 0.5205; 0.7683 0.5002 0.2807; 0.7652 0.5130 0.7806; 0.7302 0.7467 0.0265; 0.7417 0.7476 0.5289", "Sn": "0.2405 0.5044 0.2763", "O": "0.1638 0.1452 0.1821; 0.0985 0.1221 0.4181; 0.1429 0.1199 0.6739; 0.0872 0.1094 0.9391; 0.0861 0.3677 0.1304; 0.1559 0.3616 0.3823; 0.0810 0.3596 0.6358; 0.1570 0.3531 0.8806; 0.1519 0.6328 0.1419; 0.0969 0.6187 0.3893; 0.1488 0.6106 0.6364; 0.1035 0.6144 0.8890; 0.0784 0.8863 0.1150; 0.1605 0.8624 0.3712; 0.0858 0.8585 0.6278; 0.1686 0.8547 0.8682; 0.4041 0.1419 0.1512; 0.3531 0.1356 0.4088; 0.3958 0.1290 0.6553; 0.3450 0.1291 0.9069; 0.3307 0.4088 0.1277; 0.4073 0.3917 0.3769; 0.3363 0.3850 0.6321; 0.4036 0.3867 0.8819; 0.4085 0.6575 0.1224; 0.3501 0.6384 0.3768; 0.3967 0.6399 0.6292; 0.3527 0.6334 0.8793; 0.3284 0.9089 0.1131; 0.4185 0.8939 0.3650; 0.3325 0.8949 0.6125; 0.4189 0.8878 0.8715; 0.6585 0.1059 0.1280; 0.6029 0.1099 0.3822; 0.6489 0.1118 0.6321; 0.5954 0.1195 0.8829; 0.5783 0.3535 0.1184; 0.6605 0.3595 0.3718; 0.5815 0.3528 0.6144; 0.6549 0.3703 0.8702; 0.6491 0.6079 0.1522; 0.6050 0.6148 0.4031; 0.6468 0.6163 0.6533; 0.6043 0.6203 0.9005; 0.5835 0.8608 0.1234; 0.6658 0.8553 0.3746; 0.5826 0.8570 0.6195; 0.6690 0.8624 0.8718; 0.9207 0.0893 0.1395; 0.8510 0.1344 0.3882; 0.8955 0.1378 0.6477; 0.8431 0.1537 0.8882; 0.8392 0.3569 0.1468; 0.9105 0.3834 0.3891; 0.8291 0.3978 0.6290; 0.9082 0.3970 0.8830; 0.9060 0.6063 0.1616; 0.8530 0.6330 0.4071; 0.9000 0.6361 0.6585; 0.8586 0.6486 0.9068; 0.8363 0.8479 0.1526; 0.9120 0.8909 0.3841; 0.8384 0.8876 0.6403; 0.9250 0.9161 0.9012"}}, "run_times": ["tighter r²SCAN+rVV10 relaxations of the phases in our DFT code, 15 runs (96 atoms): 64 to 124 s each on 8 vCPUs (AMD EPYC 9755).", "one route's r²SCAN+rVV10 relaxations and elastic bands in our DFT code, with starts and steps from PET-MAD, 5 runs (96 atoms): 786 to 1,685 s each on 8 vCPUs (AMD EPYC 9755).", "a search for paths with PET-MAD, and its r²SCAN+rVV10 saddles in our DFT code, 2 runs (96 atoms): 1,143 to 1,384 s each on 16 vCPUs (AMD EPYC 9755, Intel Xeon 6975P-C).", "r²SCAN+rVV10 single points in our DFT code, with a search for lower electronic states and Bader charges (96 atoms): 2,615 s on 8 vCPUs (AMD EPYC 9755).", "the phases, bands and saddle relaxed again in r²SCAN, in our DFT code, with steps from PET-MAD (96 atoms): 3,087 s on 8 vCPUs (AMD EPYC 9755).", "tighter r²SCAN relaxations of the phases in our DFT code (96 atoms): 399 s on 8 vCPUs (AMD EPYC 9755).", "r²SCAN single points in our DFT code, with a search for lower electronic states (96 atoms): 1,160 s on 8 vCPUs (AMD EPYC 9755).", "the phases, bands and saddle relaxed again in PBEsol, in our DFT code, with steps from PET-MAD (96 atoms): 2,212 s on 8 vCPUs (AMD EPYC 9755).", "tighter PBEsol relaxations of the phases in our DFT code (96 atoms): 336 s on 8 vCPUs (AMD EPYC 9755).", "PBEsol single points in our DFT code, with a search for lower electronic states (96 atoms): 319 s on 8 vCPUs (AMD EPYC 9755).", "the phases, bands and saddle relaxed again in LDA, in our DFT code, with steps from PET-MAD (96 atoms): 2,307 s on 8 vCPUs (AMD EPYC 9755).", "tighter LDA relaxations of the phases in our DFT code (96 atoms): 281 s on 8 vCPUs (AMD EPYC 9755).", "LDA single points in our DFT code, with a search for lower electronic states (96 atoms): 333 s on 8 vCPUs (AMD EPYC 9755).", "HSE06 single points in our DFT code, with a search for lower electronic states, 2 runs (96 atoms): 79 to 115 s each on one H100.", "r²SCAN+rVV10 single points in our DFT code, with a search for lower electronic states and Berry phases (96 atoms): 2,883 s on 8 vCPUs (AMD EPYC 9755).", "r²SCAN single points in our DFT code, with a search for lower electronic states and Berry phases (96 atoms): 3,705 s on 8 vCPUs (AMD EPYC 9755).", "PBEsol single points in our DFT code, with a search for lower electronic states and Berry phases (96 atoms): 1,040 s on 8 vCPUs (AMD EPYC 9755).", "LDA single points in our DFT code, with a search for lower electronic states and Berry phases (96 atoms): 856 s on 8 vCPUs (AMD EPYC 9755).", "r²SCAN+rVV10 single points in our DFT code, with a search for lower electronic states, 3 runs (96 atoms): 266 to 443 s each on 8 vCPUs (AMD EPYC 9755)."]}